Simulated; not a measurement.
{"formula": "PbSnTe2", "space_group": "P4/mmm", "property": "relaxed structure and formation energy", "method": {"name": "r²SCAN+rVV10", "program": "dft", "known_error": "On compounds with a large volume per atom in our tests, it missed measured formation enthalpies by 0.06 eV per atom and volumes by 1.7% on average. Its competing phases and elements may have used one too. Put on one zero, their energies agreed within 0.13 meV per atom in nine of ten, but about one magnetic run in fifty ended in another state."}, "notes": ["A learned potential took the relaxation's first steps, and DFT finished it. No distortion of lower symmetry was looked for, except any that an order of spins or orbitals brings, so the crystal may be unstable against one.", "The hull is built from a list of measured and predicted phases of these elements, in the same method. Most of those were relaxed by a learned potential and then loosely by DFT, which in a few left the potential's cell as it was.", "Without spin–orbit coupling, which lowers free atoms of Tl, Pb, Bi and Po, the cohesive energy is too high.", "A label such as Te1 counts that element's sites, in the structure's order.", "The formation energy is relative to fcc Pb, grey Sn and trigonal Te.", "The relaxed crystal is itself among the listed phases, one from the Materials Project.", "Without spin–orbit coupling, the gap in r²SCAN+rVV10 of a compound of Pb, Bi or Po can be far wider than the real one, as it is in PbTe and Bi₂Te₃.", "With spin–orbit coupling a gap in r²SCAN+rVV10 is usually too narrow, so it needn't be nearer the real one than the gap without."], "caution": "Some of these results are doubtful; see the notes after them.", "structure": {"cell": {"a": 4.537, "c": 6.414}, "sites": [["Pb", "1a", 0, 0, 0], ["Sn", "1d", 0.5, 0.5, 0.5], ["Te", "1b", 0, 0, 0.5], ["Te", "1c", 0.5, 0.5, 0]], "relaxed_in": "r²SCAN+rVV10", "before_relaxation": {"source": "an ordered model of a disordered alloy, made by putting other elements into a structure from the Materials Project or the Crystallography Open Database and relaxing it with the learned potential PET-OMat", "space_group": "P4/mmm", "cell": {"a": 4.593, "c": 6.495}, "sites": [["Pb", "1a", 0, 0, 0], ["Sn", "1d", 0.5, 0.5, 0.5], ["Te", "1b", 0, 0, 0.5], ["Te", "1c", 0.5, 0.5, 0]]}}, "values": {"formation_energy_eV_per_atom": -0.379, "energy_above_hull_meV_per_atom": 8, "cohesive_energy_eV_per_atom": 3.27, "band_gap_eV": 0.13, "gap_is_direct": true, "least_direct_gap_eV": 0.13, "density_g_per_cm3": 7.31, "volume_Å3_per_atom": 33.0, "magnetic_order": "none", "formation_energy_with_spin_orbit_eV_per_atom": -0.33, "band_gap_with_spin_orbit_eV": 0.0, "states_at_fermi_level_with_spin_orbit_per_eV_per_atom": 0.013, "dimensions_of_bonding": 3, "is_polar": false, "nearest_neighbours_Å": {"Pb–Te": 3.21, "Sn–Te": 3.21}, "neighbours": {"Pb": "6 Te at 3.21 Å [PbTe₆ octahedron]", "Sn": "6 Te at 3.21 Å [SnTe₆ octahedron]", "Te1": "2 Pb at 3.21 Å and 4 Sn at 3.21 Å", "Te2": "2 Sn at 3.21 Å and 4 Pb at 3.21 Å"}, "lowest_mixture_of_other_formulas": [{"formula": "PbTe", "space_group": "Fm-3m", "share_of_atoms": 0.5, "formation_energy_eV_per_atom": -0.489, "structure_is_from": "the Materials Project"}, {"formula": "SnTe", "space_group": "Fm-3m", "share_of_atoms": 0.5, "formation_energy_eV_per_atom": -0.283, "structure_is_from": "the Materials Project"}], "energy_above_that_mixture_meV_per_atom": 8}, "notes_on_the_results": {"notes": ["The values with spin–orbit coupling rest on a further run, with no atom moved. All the others leave it out. In our tests on four compounds of Pb, formation energies lay 0.12 eV per atom below measured enthalpies on average without the coupling, and 0.03 below with it. The states at the Fermi level that it has with the coupling are averaged over about 0.1 eV, and the mesh of k-points doesn't resolve so few.", "With a gap as narrow as this crystal's, r²SCAN+rVV10 can put the wrong valley lowest, as it does in Ge.", "Through its 6 Te, Pb shares edges with 4 Pb and 8 Sn, and corners with 6 Pb (Pb–Te–Pb 180°). Through its 6 Te, Sn shares edges with 8 Pb and 4 Sn, and corners with 6 Sn (Sn–Te–Sn 180°).", "Another structure of this formula, one from the Materials Project in space group R-3m, lies 3 meV per atom below the crystal, which counts as a tie, and has nearly the same volume.", "No moments survive from a start with parallel spins.", "The band gap is direct, at R.", "With spin–orbit coupling it has no gap, as the valence and conduction bands touch."]}, "run_times": {"relaxation_and_ground_state": ["The learned potential PET-MAD, first guess at the structure, which DFT may not use (4 atoms): 14 s on 4 vCPUs (AMD EPYC).", "r²SCAN+rVV10 single point, 3 runs (4 atoms): from 5 s (64 k-points, spin-polarised) to 6 s (96 k-points) on 4 vCPUs, summing to 16 s.", "r²SCAN+rVV10 relaxation (4 atoms, 150 k-points, 5 steps): 12 s on 4 vCPUs (Intel Xeon 6975P-C).", "r²SCAN+rVV10 single point with band energies, 3 runs (4 atoms, 245 k-points): from 6 s (bands at 4 k-points) to 10 s (bands at 100 k-points) on 4 vCPUs, summing to 24 s.", "r²SCAN+rVV10+SOC single point with band energies, 2 runs (4 atoms, 96 k-points): 6 s (bands at 10 k-points) and 9 s (with a search for the band edges over many further k-points) on 4 vCPUs (AMD EPYC 9R45).", "r²SCAN+rVV10+SOC single point with density of states (4 atoms, 1,521 k-points): 8 s on one H100 GPU.", "Together these used 5.4 vCPU-minutes and 8 s of an H100."]}}